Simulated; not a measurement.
{"material": "VP₄ on ZnSe(001)", "family": "metallic compounds on III–V and II–VI semiconductors", "design": {"semiconductor": "ZnSe", "face": "(001)", "contact": "VP4"}, "name": "VP₄ on ZnSe(001)", "semiconductor": "ZnSe", "semiconductor_face": "(001)", "contact": "VP4", "contact_structure": "relaxed from COD 1536132", "contact_space_group": "C2/c", "spin": "none, so any magnetic order is left out", "terminating_element": null, "segregated_element": null, "method": "Periodic cells of alternating semiconductor and contact, each with two interfaces and its own orientation of the contact, which takes the strain. The learned potential PET-MAD chose each cell's endings and arrangement. Our DFT code then relaxed all but the semiconductor's middle in r²SCAN (PAW, 480 eV). A barrier joins r²SCAN's Fermi level to the bulk's HSE06 band edges through the electrostatic potential in that middle, with spin–orbit coupling in the valence edge. It and the interface energy are means of the cell's two interfaces. The interface energy is against the bulk semiconductor and the strained contact, whose strain energy is the learned potential's, at the chemical potentials given, which are in the middle of any range that is left free, and against the pure element for any added atoms. That with no reservoir has each cell at the potentials that favour it least, of those that the two crystals allow. A relaxation has settled once its forces are under 0.12 eV/Å and the next step promises under 0.03 eV, or once they are under 0.35 eV/Å and two steps have gained under 0.03 eV.", "check_against_measurements": {"summary": "This method failed its comparison with measurements on such contacts. Against 47 published barriers of cleanly laid contacts on III–V crystals, nearly all pure metals and two on an antimony-covered face, it was 0.30 eV off (root mean square), and 0.19 eV too low on average. The difference between two contacts on one crystal was 0.22 eV off, which is worse than the 0.17 eV of predicting none, though the difference between two semiconductors under one metal did beat that. These compounds, the ordered alloys and interface energies are unchecked. So these values are this method's, and aren't known to be a real contact's.", "properties": {}}, "notes": ["every interface is clean and at 0 K; the search lets the outer 3 to 4 Å of each crystal mix, which for a reactive metal can take up most or all of the contact, as that may be only 11 Å thick", "the search is short and can miss the lowest arrangement, and the barriers have no image lowering or band bending", "the k-mesh is shifted to leave out the zone's centre, so states at a band's very edge aren't sampled; a negative barrier means that the Fermi level lies in the band, and its size is rough", "VASP supplied the band edges' small steps from the k-mesh to the true extrema, and the spin–orbit shift", "the comparison with measurements above has no II–VI crystal; in a separate one, electron barriers on ZnS, ZnTe and CdTe were nearly 0.4 eV too low"], "electron_barrier_eV": 1.54, "hole_barrier_eV": 0.75, "hse06_band_gap_eV": 2.29, "interface_energy_J_per_m2": 1.23, "interface_energy_with_no_reservoir_J_per_m2": 1.62, "values_are": "means over the cells", "cells_without_a_result": 0, "barrier_standard_error_eV": 0.24, "barrier_standard_error_is": "from these cells' scatter", "chemical_potentials_against_the_elements_eV": {"Zn": -0.85, "Se": -0.85, "V": -1.02, "P": -0.25}, "cells": [{"contact_face": "(20-1)", "contact_strains_percent": [3.4, 2.9], "area_angstrom2": 64.2, "formula": "P42Se32V11Zn34", "electron_barrier_eV": 1.3, "hole_barrier_eV": 0.99, "interface_energy_J_per_m2": 1.12, "k_mesh": [4, 4, 1], "largest_force_eV_per_angstrom": 0.106, "relaxation_settled": true, "thickest_mixed_layer_angstrom": 0.0, "contact_atoms": 53, "contact_atoms_over_3.6_angstrom_from_the_semiconductors": 37, "structure_from_the_learned_potential": {"lattice_angstrom": [[8.015, 0.0, 0.0], [0.0, 8.015, 0.0], [2.282, -2.289, 37.629]], "species": ["P", "P", "V", "P", "P", "P", "P", "V", "P", "P", "P", "P", "V", "P", "Zn", "Zn", "Zn", "Se", "Se", "Se", "Se", "Zn", "Zn", "Zn", "Zn", "Se", "Se", "Se", "Se", "Zn", "Zn", "Zn", "Zn", "Se", "Se", "Se", "Se", "Zn", "Zn", "Zn", "Zn", "Se", "Se", "Se", "Se", "Zn", "Zn", "Zn", "Zn", "Se", "Se", "Se", "Se", "Zn", "Zn", "Zn", "Zn", "Se", "Se", "Se", "Se", "Zn", "Zn", "Zn", "Zn", "Se", "Se", "Se", "Se", "Zn", "Zn", "Zn", "Zn", "Se", "Se", "Se", "Se", "Zn", "Zn", "Zn", "P", "V", "P", "P", "P", "P", "V", "P", "P", "P", "P", "V", "P", "P", "P", "P", "V", "P", "P", "P", "P", "V", "P", "P", "P", "P", "V", "P", "P", "P", "P", "V", "P", "P", "P", "P", "V", "P", "P"], "cartesian_positions_angstrom": [[4.26, 1.407, -13.906], [6.773, 4.046, -13.808], [6.225, 7.934, -13.559], [2.271, 0.413, -13.247], [7.781, 6.028, -13.205], [3.827, 4.832, -12.54], [1.155, 2.248, -12.461], [5.232, 2.813, -12.399], [7.138, 1.405, -11.951], [4.949, 6.688, -11.895], [3.154, 7.834, -11.305], [0.324, 5.242, -11.234], [2.356, 3.728, -11.071], [3.77, 1.889, -10.784], [6.304, 5.866, -10.047], [6.007, 1.785, -9.859], [1.713, 6.56, -9.858], [2.147, 4.3, -8.649], [6.08, 3.897, -8.563], [6.024, 7.824, -8.463], [1.846, 0.344, -8.33], [0.086, 4.008, -7.182], [3.902, 7.958, -7.126], [4.083, 3.982, -7.114], [7.973, 8.003, -6.944], [4.012, 5.979, -5.676], [4.014, 1.986, -5.693], [0.001, 5.95, -5.653], [-0.008, 2.069, -5.653], [6.011, 2.004, -4.25], [6.011, 6.011, -4.25], [2.004, 2.004, -4.25], [2.004, 6.011, -4.25], [6.011, 4.007, -2.834], [6.011, 8.014, -2.834], [2.004, 4.007, -2.834], [2.004, 8.014, -2.834], [0.0, 8.014, -1.417], [0.0, 4.007, -1.417], [4.007, 8.014, -1.417], [4.007, 4.007, -1.417], [0.0, 2.004, 0.0], [0.0, 6.011, 0.0], [4.007, 2.004, 0.0], [4.007, 6.011, 0.0], [2.004, 6.011, 1.417], [2.004, 2.004, 1.417], [6.011, 6.011, 1.417], [6.011, 2.004, 1.417], [2.004, 8.014, 2.834], [2.004, 4.007, 2.834], [6.011, 8.014, 2.834], [6.011, 4.007, 2.834], [4.007, 4.007, 4.25], [4.007, 8.014, 4.25], [0.0, 4.007, 4.25], [0.0, 0.0, 4.25], [4.001, 6.013, 5.682], [4.019, 2.005, 5.683], [-0.017, 6.016, 5.658], [0.007, 1.995, 5.644], [1.993, 1.996, 7.075], [1.98, 6.026, 7.079], [6.046, 1.98, 7.086], [6.012, 6.02, 7.102], [1.936, 4.009, 8.474], [6.078, 3.991, 8.482], [1.963, 0.008, 8.512], [5.995, 0.005, 8.543], [3.99, 3.964, 9.764], [7.993, 0.074, 9.962], [3.942, 7.91, 9.96], [0.001, 4.085, 10.009], [4.346, 5.851, 11.155], [3.81, 2.016, 11.295], [7.899, 2.072, 11.403], [0.293, 6.146, 11.486], [5.784, 1.995, 12.689], [2.554, 5.716, 12.692], [1.854, 2.293, 12.881], [5.895, 7.769, 13.61], [7.734, 6.353, 13.905], [1.239, 4.326, 14.069], [3.827, 7.155, 14.136], [2.679, 0.935, 14.726], [5.408, 3.116, 14.784], [6.821, 1.212, 15.23], [6.248, 5.155, 15.289], [0.828, 7.824, 15.372], [2.022, 3.765, 16.04], [4.418, 6.269, 16.078], [3.926, 2.21, 16.39], [0.036, 2.757, 16.638], [5.414, 0.241, 16.74], [1.523, 7.05, 17.348], [6.957, 4.588, 17.35], [3.043, 5.128, 17.667], [2.498, 1.034, 17.943], [4.974, 3.605, 17.973], [6.191, 7.534, 18.667], [0.656, 2.105, 18.657], [0.103, 6.014, 18.93], [4.193, 6.558, 19.231], [1.638, 4.089, 19.256], [5.705, 2.864, 19.928], [3.135, 0.391, 19.959], [7.238, 0.944, 20.229], [6.688, 4.855, 20.502], [1.146, 7.421, 20.533], [2.373, 3.354, 21.207], [4.842, 5.912, 21.231], [4.299, 1.821, 21.527], [0.387, 2.376, 21.803], [5.821, 7.908, 21.796], [1.889, 6.693, 22.488], [7.329, 4.218, 22.519], [3.411, 4.763, 22.794], [2.87, 0.666, 23.109], [5.335, 3.24, 23.113]]}, "structure_relaxed_in_r2scan": {"lattice_angstrom": [[8.015, 0.0, 0.0], [0.0, 8.015, 0.0], [2.275, -2.288, 37.653]], "species": ["P", "P", "V", "P", "P", "P", "P", "V", "P", "P", "P", "P", "V", "P", "Zn", "Zn", "Zn", "Se", "Se", "Se", "Se", "Zn", "Zn", "Zn", "Zn", "Se", "Se", "Se", "Se", "Zn", "Zn", "Zn", "Zn", "Se", "Se", "Se", "Se", "Zn", "Zn", "Zn", "Zn", "Se", "Se", "Se", "Se", "Zn", "Zn", "Zn", "Zn", "Se", "Se", "Se", "Se", "Zn", "Zn", "Zn", "Zn", "Se", "Se", "Se", "Se", "Zn", "Zn", "Zn", "Zn", "Se", "Se", "Se", "Se", "Zn", "Zn", "Zn", "Zn", "Se", "Se", "Se", "Se", "Zn", "Zn", "Zn", "P", "V", "P", "P", "P", "P", "V", "P", "P", "P", "P", "V", "P", "P", "P", "P", "V", "P", "P", "P", "P", "V", "P", "P", "P", "P", "V", "P", "P", "P", "P", "V", "P", "P", "P", "P", "V", "P", "P"], "cartesian_positions_angstrom": [[4.284, 1.398, -13.892], [6.787, 4.044, -13.823], [6.267, 7.902, -13.562], [2.294, 0.401, -13.268], [7.806, 6.01, -13.207], [3.821, 4.818, -12.515], [1.175, 2.249, -12.482], [5.218, 2.842, -12.385], [7.153, 1.408, -11.94], [4.954, 6.695, -11.902], [3.146, 7.803, -11.312], [0.302, 5.235, -11.221], [2.424, 3.67, -11.054], [3.802, 1.848, -10.821], [6.303, 5.904, -10.038], [6.054, 1.803, -9.835], [1.684, 6.545, -9.866], [2.143, 4.274, -8.645], [6.063, 3.917, -8.567], [6.006, 7.844, -8.453], [1.834, 0.35, -8.35], [0.07, 4.015, -7.18], [3.877, 7.971, -7.122], [4.077, 3.984, -7.1], [7.971, 8.014, -6.945], [4.008, 5.987, -5.677], [4.013, 1.986, -5.687], [0.0, 5.959, -5.657], [-0.009, 2.075, -5.651], [6.011, 2.004, -4.25], [6.011, 6.011, -4.25], [2.004, 2.004, -4.25], [2.004, 6.011, -4.25], [6.011, 4.007, -2.834], [6.011, 8.014, -2.834], [2.004, 4.007, -2.834], [2.004, 8.014, -2.834], [0.0, 8.014, -1.417], [0.0, 4.007, -1.417], [4.007, 8.014, -1.417], [4.007, 4.007, -1.417], [0.0, 2.004, 0.0], [0.0, 6.011, 0.0], [4.007, 2.004, 0.0], [4.007, 6.011, 0.0], [2.004, 6.011, 1.417], [2.004, 2.004, 1.417], [6.011, 6.011, 1.417], [6.011, 2.004, 1.417], [2.004, 8.014, 2.834], [2.004, 4.007, 2.834], [6.011, 8.014, 2.834], [6.011, 4.007, 2.834], [4.007, 4.007, 4.25], [4.007, 8.014, 4.25], [0.0, 4.007, 4.25], [0.0, 0.0, 4.25], [4.004, 6.012, 5.682], [4.019, 2.004, 5.684], [-0.011, 6.014, 5.658], [0.013, 1.993, 5.646], [1.997, 1.989, 7.08], [1.983, 6.018, 7.08], [6.049, 1.975, 7.08], [6.016, 6.015, 7.1], [1.946, 4.003, 8.48], [6.089, 3.984, 8.477], [1.975, -0.003, 8.514], [6.0, -0.0, 8.533], [4.006, 3.956, 9.762], [7.996, 0.063, 9.946], [3.961, 7.879, 9.958], [0.009, 4.067, 10.009], [4.356, 5.831, 11.173], [3.835, 1.995, 11.281], [7.925, 2.051, 11.404], [0.269, 6.138, 11.478], [5.808, 2.037, 12.665], [2.542, 5.679, 12.695], [1.899, 2.287, 12.871], [5.857, 7.797, 13.649], [7.679, 6.418, 13.884], [1.23, 4.3, 14.053], [3.797, 7.141, 14.14], [2.689, 0.934, 14.731], [5.414, 3.134, 14.77], [6.85, 1.199, 15.214], [6.256, 5.17, 15.312], [0.811, 7.817, 15.345], [2.004, 3.786, 16.037], [4.409, 6.288, 16.097], [3.896, 2.247, 16.391], [0.038, 2.766, 16.653], [5.406, 0.264, 16.721], [1.508, 7.056, 17.355], [6.96, 4.597, 17.372], [3.042, 5.15, 17.665], [2.488, 1.03, 17.949], [4.97, 3.625, 17.975], [6.187, 7.561, 18.664], [0.657, 2.117, 18.676], [0.11, 6.011, 18.939], [4.206, 6.565, 19.232], [1.64, 4.089, 19.265], [5.697, 2.877, 19.938], [3.133, 0.392, 19.969], [7.243, 0.946, 20.241], [6.688, 4.852, 20.513], [1.159, 7.414, 20.544], [2.371, 3.358, 21.217], [4.847, 5.924, 21.25], [4.294, 1.828, 21.543], [0.399, 2.374, 21.806], [5.843, 7.904, 21.818], [1.906, 6.688, 22.507], [7.326, 4.206, 22.533], [3.431, 4.76, 22.817], [2.879, 0.663, 23.11], [5.337, 3.226, 23.126]]}}, {"contact_face": "(010)", "contact_strains_percent": [0.5, -2.7], "area_angstrom2": 112.4, "formula": "P81Se49V16Zn52", "electron_barrier_eV": 1.78, "hole_barrier_eV": 0.51, "interface_energy_J_per_m2": 1.35, "rough_electron_barriers_at_the_semiconductors_upper_and_lower_faces_from_the_field_in_its_middle_eV": [1.7, 1.85], "k_mesh": [4, 2, 1], "largest_force_eV_per_angstrom": 0.095, "relaxation_settled": true, "thickest_mixed_layer_angstrom": 0.0, "contact_atoms": 97, "contact_atoms_over_3.6_angstrom_from_the_semiconductors": 70, "structure_from_the_learned_potential": {"lattice_angstrom": [[-8.015, -4.007, 0.0], [4.007, -12.022, 0.0], [-0.816, -5.605, 35.025]], "species": ["V", "V", "V", "V", "P", "P", "P", "P", "P", "P", "P", "P", "P", "P", "P", "P", "P", "P", "P", "P", "P", "P", "P", "P", "P", "P", "P", "P", "Zn", "Zn", "Zn", "Zn", "Zn", "Se", "Se", "Se", "Se", "Se", "Se", "Se", "Zn", "Zn", "Zn", "Zn", "Zn", "Zn", "Zn", "Se", "Se", "Se", "Se", "Se", "Se", "Se", "Zn", "Zn", "Zn", "Zn", "Zn", "Zn", "Zn", "Se", "Se", "Se", "Se", "Se", "Se", "Se", "Zn", "Zn", "Zn", "Zn", "Zn", "Zn", "Zn", "Se", "Se", "Se", "Se", "Se", "Se", "Se", "Zn", "Zn", "Zn", "Zn", "Zn", "Zn", "Zn", "Se", "Se", "Se", "Se", "Se", "Se", "Se", "Zn", "Zn", "Zn", "Zn", "Zn", "Zn", "Zn", "Se", "Se", "Se", "Se", "Se", "Se", "Se", "Zn", "Zn", "Zn", "Zn", "Zn", "Zn", "Zn", "Se", "Se", "Se", "Se", "Se", "Se", "Se", "Zn", "Zn", "Zn", "Zn", "Zn", "P", "P", "P", "P", "P", "P", "P", "P", "P", "P", "P", "P", "P", "P", "P", "P", "P", "P", "P", "P", "P", "P", "P", "P", "P", "V", "V", "V", "V", "V", "V", "V", "V", "P", "P", "P", "P", "P", "P", "P", "P", "P", "P", "P", "P", "P", "P", "P", "P", "P", "P", "P", "P", "P", "P", "P", "P", "P", "P", "P", "P", "P", "P", "P", "P", "V", "V", "V", "V"], "cartesian_positions_angstrom": [[2.272, -11.35, -13.992], [-2.716, -10.35, -13.968], [-4.712, -4.332, -13.927], [0.317, -5.315, -13.929], [-1.584, -1.708, -13.72], [-2.561, -12.736, -13.722], [2.23, -8.938, -13.714], [0.416, -7.721, -13.693], [-2.824, -7.959, -13.692], [-0.754, -13.926, -13.67], [0.231, -2.926, -13.629], [-4.657, -6.766, -13.631], [-1.389, -5.344, -12.412], [-6.372, -4.471, -12.355], [3.819, -11.415, -12.18], [-1.181, -10.195, -12.068], [0.74, -11.231, -12.016], [-3.195, -4.297, -11.976], [-6.125, -9.357, -11.927], [-4.176, -10.407, -11.884], [-2.3, -2.345, -11.698], [-3.264, -13.53, -11.75], [-2.15, -7.228, -11.684], [-5.093, -12.428, -11.671], [-0.253, -8.251, -11.657], [-0.117, -13.253, -11.609], [-7.143, -6.326, -11.552], [-5.241, -7.351, -11.552], [1.746, -10.041, -10.064], [-2.374, -10.053, -9.939], [-1.82, -13.893, -9.806], [-1.598, -2.071, -9.455], [1.692, -5.916, -9.602], [-5.91, -4.003, -8.73], [-2.111, -8.036, -8.578], [-1.884, -4.182, -8.499], [2.11, -11.931, -8.465], [1.871, -8.066, -8.457], [-2.026, -11.945, -8.421], [-6.063, -7.906, -8.412], [-3.957, -4.008, -7.224], [-7.769, -3.941, -7.154], [-4.033, -8.02, -7.107], [-0.212, -8.063, -7.094], [0.046, -12.026, -7.037], [-4.081, -12.019, -7.039], [0.001, -4.018, -6.998], [-4.008, -5.986, -5.686], [-4.003, -2.031, -5.69], [0.003, -10.029, -5.644], [-0.013, -6.066, -5.637], [0.013, -1.935, -5.672], [-4.001, -14.026, -5.663], [-4.018, -10.019, -5.646], [-2.004, -10.018, -4.25], [-2.004, -6.011, -4.25], [-2.004, -2.004, -4.25], [2.004, -10.018, -4.25], [-6.011, -10.018, -4.25], [-6.011, -6.011, -4.25], [-2.004, -14.025, -4.25], [-2.004, -8.014, -2.834], [-2.004, -4.007, -2.834], [2.004, -12.022, -2.834], [2.004, -8.014, -2.834], [-6.011, -8.014, -2.834], [-6.011, -4.007, -2.834], [-2.004, -12.022, -2.834], [0.0, -12.022, -1.417], [0.0, -8.014, -1.417], [0.0, -4.007, -1.417], [0.0, 0.0, -1.417], [-4.007, -12.022, -1.417], [-4.007, -8.014, -1.417], [-4.007, -4.007, -1.417], [0.0, -10.018, 0.0], [0.0, -6.011, 0.0], [0.0, -2.004, 0.0], [-4.007, -14.025, 0.0], [-4.007, -10.018, 0.0], [-4.007, -6.011, 0.0], [-4.007, -2.004, 0.0], [-2.004, -2.004, 1.417], [2.004, -10.018, 1.417], [2.004, -6.011, 1.417], [-6.011, -6.011, 1.417], [-2.004, -14.025, 1.417], [-2.004, -10.018, 1.417], [-2.004, -6.011, 1.417], [2.004, -12.022, 2.834], [2.004, -8.014, 2.834], [-6.011, -8.014, 2.834], [-6.011, -4.007, 2.834], [-2.004, -12.022, 2.834], [-2.004, -8.014, 2.834], [-2.004, -4.007, 2.834], [0.0, -4.007, 4.25], [0.0, 0.0, 4.25], [-4.007, -12.022, 4.25], [-4.007, -8.014, 4.25], [-4.007, -4.007, 4.25], [0.0, -12.022, 4.25], [0.0, -8.014, 4.25], [0.044, -1.999, 5.642], [-3.996, -14.008, 5.656], [-4.036, -10.023, 5.674], [-4.01, -6.021, 5.652], [-3.997, -1.996, 5.654], [-0.068, -10.006, 5.689], [0.007, -6.04, 5.67], [1.984, -10.074, 7.02], [-2.025, -5.92, 7.06], [-1.966, -2.01, 7.071], [-6.013, -9.928, 7.122], [-2.078, -10.034, 7.132], [-1.976, -14.077, 7.096], [-5.983, -6.008, 7.14], [2.17, -11.99, 8.43], [-1.721, -4.004, 8.453], [-6.226, -8.009, 8.534], [-6.049, -4.002, 8.527], [1.924, -8.056, 8.54], [-2.13, -12.036, 8.561], [-2.198, -7.986, 8.587], [-3.845, -3.899, 9.418], [0.092, -11.966, 9.578], [-0.172, -8.035, 9.834], [-4.349, -8.052, 9.932], [-4.307, -12.515, 10.171], [-3.625, -1.928, 10.811], [0.953, -5.85, 11.726], [2.982, -11.88, 11.758], [-4.13, -4.929, 11.751], [-3.864, -9.843, 11.763], [-0.988, -4.904, 11.749], [1.104, -10.832, 11.786], [-1.968, -10.866, 11.812], [-6.075, -3.983, 11.838], [-4.937, -6.925, 12.119], [-0.147, -2.954, 12.151], [0.129, -7.843, 12.152], [-2.946, -12.807, 12.182], [2.038, -8.898, 12.242], [-1.987, -1.778, 12.348], [-1.136, -14.074, 12.392], [-3.116, -7.957, 12.587], [1.57, -5.313, 13.796], [-1.578, -5.498, 13.817], [-3.41, -4.302, 13.82], [3.568, -11.319, 13.836], [0.404, -11.52, 13.831], [-4.632, -10.548, 13.836], [-1.398, -10.3, 13.867], [-6.653, -4.54, 13.878], [-6.575, -6.936, 14.066], [-1.466, -7.892, 14.103], [-4.474, -12.904, 14.142], [-3.539, -1.904, 14.194], [-5.013, -4.422, 15.528], [1.978, -11.44, 15.545], [-3.029, -10.454, 15.538], [-0.002, -5.425, 15.525], [-2.927, -12.841, 15.844], [0.105, -7.814, 15.834], [-4.939, -6.836, 15.769], [-1.928, -1.814, 15.834], [-1.107, -14.044, 15.856], [1.918, -9.027, 15.817], [-3.096, -8.03, 15.793], [-0.099, -3.017, 15.793], [3.538, -11.411, 17.288], [-1.473, -10.413, 17.3], [1.544, -5.399, 17.302], [-3.467, -4.393, 17.282], [-6.569, -4.457, 17.283], [0.437, -11.478, 17.304], [-4.564, -10.48, 17.314], [-1.554, -5.46, 17.289], [-2.554, -2.459, 17.897], [-3.571, -13.486, 17.907], [-0.561, -8.471, 17.889], [-5.558, -7.464, 17.862], [-0.462, -13.419, 17.92], [2.535, -8.41, 17.908], [-2.47, -7.4, 17.865], [0.547, -2.392, 17.867], [-4.122, -5.025, 19.346], [2.902, -12.044, 19.368], [-2.096, -11.044, 19.38], [0.905, -6.033, 19.374], [-5.951, -3.827, 19.369], [1.084, -10.831, 19.363], [-3.922, -9.832, 19.376], [-0.929, -4.831, 19.365], [-2.019, -13.456, 19.646], [0.977, -8.452, 19.659], [-4.007, -7.421, 19.638], [-0.992, -2.424, 19.631]]}, "structure_relaxed_in_r2scan": {"lattice_angstrom": [[-8.015, -4.007, 0.0], [4.007, -12.022, 0.0], [-0.849, -5.592, 35.047]], "species": ["V", "V", "V", "V", "P", "P", "P", "P", "P", "P", "P", "P", "P", "P", "P", "P", "P", "P", "P", "P", "P", "P", "P", "P", "P", "P", "P", "P", "Zn", "Zn", "Zn", "Zn", "Zn", "Se", "Se", "Se", "Se", "Se", "Se", "Se", "Zn", "Zn", "Zn", "Zn", "Zn", "Zn", "Zn", "Se", "Se", "Se", "Se", "Se", "Se", "Se", "Zn", "Zn", "Zn", "Zn", "Zn", "Zn", "Zn", "Se", "Se", "Se", "Se", "Se", "Se", "Se", "Zn", "Zn", "Zn", "Zn", "Zn", "Zn", "Zn", "Se", "Se", "Se", "Se", "Se", "Se", "Se", "Zn", "Zn", "Zn", "Zn", "Zn", "Zn", "Zn", "Se", "Se", "Se", "Se", "Se", "Se", "Se", "Zn", "Zn", "Zn", "Zn", "Zn", "Zn", "Zn", "Se", "Se", "Se", "Se", "Se", "Se", "Se", "Zn", "Zn", "Zn", "Zn", "Zn", "Zn", "Zn", "Se", "Se", "Se", "Se", "Se", "Se", "Se", "Zn", "Zn", "Zn", "Zn", "Zn", "P", "P", "P", "P", "P", "P", "P", "P", "P", "P", "P", "P", "P", "P", "P", "P", "P", "P", "P", "P", "P", "P", "P", "P", "P", "V", "V", "V", "V", "V", "V", "V", "V", "P", "P", "P", "P", "P", "P", "P", "P", "P", "P", "P", "P", "P", "P", "P", "P", "P", "P", "P", "P", "P", "P", "P", "P", "P", "P", "P", "P", "P", "P", "P", "P", "V", "V", "V", "V"], "cartesian_positions_angstrom": [[2.271, -11.369, -13.957], [-2.718, -10.366, -13.962], [-4.671, -4.323, -13.873], [0.344, -5.294, -13.94], [-1.59, -1.729, -13.705], [-2.563, -12.744, -13.728], [2.23, -8.954, -13.716], [0.409, -7.721, -13.702], [-2.81, -7.969, -13.715], [-0.744, -13.927, -13.656], [0.242, -2.928, -13.65], [-4.655, -6.783, -13.646], [-1.399, -5.342, -12.47], [-6.363, -4.471, -12.314], [3.843, -11.382, -12.188], [-1.183, -10.19, -12.045], [0.732, -11.245, -11.974], [-3.158, -4.282, -11.903], [-6.109, -9.351, -11.933], [-4.167, -10.417, -11.905], [-2.276, -2.318, -11.663], [-3.264, -13.502, -11.748], [-2.168, -7.228, -11.705], [-5.097, -12.418, -11.675], [-0.26, -8.24, -11.669], [-0.108, -13.263, -11.595], [-7.135, -6.348, -11.568], [-5.221, -7.351, -11.553], [1.747, -10.032, -10.041], [-2.337, -10.057, -9.907], [-1.812, -13.887, -9.811], [-1.69, -2.07, -9.364], [1.732, -5.907, -9.588], [-5.901, -4.008, -8.757], [-2.119, -8.036, -8.581], [-1.891, -4.215, -8.504], [2.101, -11.915, -8.448], [1.857, -8.059, -8.466], [-2.033, -11.953, -8.421], [-6.073, -7.887, -8.416], [-3.96, -4.027, -7.214], [-7.746, -3.949, -7.147], [-4.045, -8.021, -7.1], [-0.225, -8.054, -7.085], [0.032, -12.022, -7.011], [-4.098, -12.019, -7.032], [-0.006, -4.021, -6.983], [-4.011, -5.991, -5.686], [-4.003, -2.04, -5.697], [0.0, -10.022, -5.643], [-0.014, -6.065, -5.637], [0.014, -1.936, -5.676], [-3.998, -14.029, -5.669], [-4.02, -10.02, -5.651], [-2.004, -10.018, -4.25], [-2.004, -6.011, -4.25], [-2.004, -2.004, -4.25], [2.004, -10.018, -4.25], [-6.011, -10.018, -4.25], [-6.011, -6.011, -4.25], [-2.004, -14.025, -4.25], [-2.004, -8.014, -2.834], [-2.004, -4.007, -2.834], [2.004, -12.022, -2.834], [2.004, -8.014, -2.834], [-6.011, -8.014, -2.834], [-6.011, -4.007, -2.834], [-2.004, -12.022, -2.834], [0.0, -12.022, -1.417], [0.0, -8.014, -1.417], [0.0, -4.007, -1.417], [0.0, 0.0, -1.417], [-4.007, -12.022, -1.417], [-4.007, -8.014, -1.417], [-4.007, -4.007, -1.417], [0.0, -10.018, 0.0], [0.0, -6.011, 0.0], [0.0, -2.004, 0.0], [-4.007, -14.025, 0.0], [-4.007, -10.018, 0.0], [-4.007, -6.011, 0.0], [-4.007, -2.004, 0.0], [-2.004, -2.004, 1.417], [2.004, -10.018, 1.417], [2.004, -6.011, 1.417], [-6.011, -6.011, 1.417], [-2.004, -14.025, 1.417], [-2.004, -10.018, 1.417], [-2.004, -6.011, 1.417], [2.004, -12.022, 2.834], [2.004, -8.014, 2.834], [-6.011, -8.014, 2.834], [-6.011, -4.007, 2.834], [-2.004, -12.022, 2.834], [-2.004, -8.014, 2.834], [-2.004, -4.007, 2.834], [0.0, -4.007, 4.25], [0.0, 0.0, 4.25], [-4.007, -12.022, 4.25], [-4.007, -8.014, 4.25], [-4.007, -4.007, 4.25], [0.0, -12.022, 4.25], [0.0, -8.014, 4.25], [0.06, -2.003, 5.639], [-3.977, -14.005, 5.646], [-4.031, -10.019, 5.68], [-3.993, -6.022, 5.663], [-3.95, -2.0, 5.643], [-0.028, -9.996, 5.688], [0.034, -6.046, 5.682], [2.019, -10.074, 7.018], [-1.998, -5.909, 7.048], [-1.933, -2.019, 7.072], [-5.995, -9.926, 7.137], [-2.051, -9.956, 7.074], [-1.937, -14.147, 7.017], [-5.974, -6.024, 7.13], [2.259, -11.994, 8.415], [-1.706, -4.012, 8.473], [-6.214, -8.01, 8.558], [-6.047, -4.005, 8.52], [2.048, -8.085, 8.611], [-1.974, -12.021, 8.427], [-2.124, -7.978, 8.618], [-3.844, -3.885, 9.379], [0.19, -11.943, 9.536], [-0.066, -8.089, 9.83], [-4.293, -8.026, 9.889], [-3.902, -12.497, 9.865], [-3.634, -1.9, 10.76], [0.912, -5.802, 11.758], [2.963, -11.821, 11.759], [-4.136, -4.877, 11.765], [-3.925, -9.805, 11.813], [-1.045, -4.885, 11.797], [1.073, -10.789, 11.798], [-2.032, -10.814, 11.814], [-6.083, -3.948, 11.827], [-4.936, -6.868, 12.067], [-0.222, -2.954, 12.331], [0.063, -7.784, 12.159], [-2.993, -12.786, 12.083], [1.88, -8.897, 12.492], [-2.035, -1.698, 12.301], [-1.151, -14.035, 12.338], [-3.152, -7.922, 12.614], [1.518, -5.296, 13.837], [-1.625, -5.479, 13.889], [-3.46, -4.287, 13.845], [3.538, -11.301, 13.852], [0.364, -11.524, 13.851], [-4.666, -10.502, 13.882], [-1.447, -10.293, 13.88], [-6.653, -4.5, 13.879], [-6.58, -6.903, 14.067], [-1.496, -7.87, 14.13], [-4.525, -12.864, 14.123], [-3.556, -1.876, 14.198], [-5.06, -4.466, 15.566], [1.951, -11.471, 15.566], [-3.077, -10.489, 15.57], [-0.057, -5.477, 15.579], [-2.95, -12.856, 15.844], [0.068, -7.847, 15.86], [-4.967, -6.861, 15.802], [-1.945, -1.842, 15.839], [-1.148, -14.067, 15.853], [1.881, -9.063, 15.837], [-3.126, -8.054, 15.818], [-0.122, -3.049, 15.811], [3.503, -11.442, 17.293], [-1.518, -10.451, 17.317], [1.495, -5.43, 17.347], [-3.496, -4.423, 17.306], [-6.598, -4.482, 17.303], [0.404, -11.507, 17.316], [-4.604, -10.5, 17.36], [-1.579, -5.49, 17.343], [-2.574, -2.483, 17.906], [-3.605, -13.513, 17.903], [-0.599, -8.51, 17.896], [-5.584, -7.491, 17.885], [-0.489, -13.447, 17.927], [2.498, -8.442, 17.922], [-2.508, -7.434, 17.896], [0.514, -2.422, 17.882], [-4.149, -5.046, 19.37], [2.866, -12.066, 19.379], [-2.124, -11.077, 19.4], [0.889, -6.049, 19.439], [-5.968, -3.853, 19.392], [1.049, -10.865, 19.37], [-3.953, -9.864, 19.409], [-0.95, -4.852, 19.416], [-2.052, -13.495, 19.63], [0.934, -8.498, 19.661], [-4.04, -7.447, 19.668], [-1.022, -2.434, 19.642]]}}], "notes_on_the_results": {"notes": ["the search could add or remove atoms at the chemical potentials given, as if from a reservoir, and the interface energy includes what that gained; had the two crystals been their only source, with pure elements left over, the same cells would give 1.62 J/m², or less if those elements reacted in turn", "the calculated gap is 0.2 to 0.4 eV narrower than the measured one"]}, "run_times": ["structure search with the learned potential PET-MAD, 3 runs (90 to 198 atoms): 527 to 759 s each on 16 vCPUs (AMD EPYC, Intel Xeon).", "r²SCAN relaxation in our DFT code, 2 runs (119 to 198 atoms): 125 to 701 s each on 16 vCPUs (AMD EPYC).", "r²SCAN single point in our DFT code (119 atoms): 956 s on 16 vCPUs (AMD EPYC).", "r²SCAN single point in our DFT code (198 atoms): 113 s on 60 vCPUs (AMD EPYC)."]}